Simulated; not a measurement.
{"formula": "Rb2Te3", "space_group": "Pnma", "property": "orbital make-up of the electronic states", "method": {"name": "r²SCAN+rVV10, with Löwdin's projections of the states", "program": "our DFT code", "known_error": "In our tests on 61 crystals, our DFT code and VASP agreed within 0.05 eV on a centre and 1 point on a share nine times in ten, but another choice of orbitals often changes a share by 10 to 60% of itself, and typically moves a centre by 0.1 eV, or by 0.3 for an early metal's d and 0.7 for a metal's p."}, "notes": ["Our DFT code projects the states on free atoms' orbitals, made orthogonal by Löwdin's method, and our own script averages over energy, so counts and shares are approximate.", "A shell's centre is the mean energy of the middle 80% of its filled states, over all its element's atoms, and its marks are the means around their 10% and 90% points. Its count includes its share of the bonds, so a formally empty shell has one too.", "Energies are from the valence-band top, and states are counted down to −17 eV. A shell may have gaps between its marks, so its centre is a mean and needn't be a level. Weight in a distant band can pull a mark far out, and the centre too.", "The shares of the highest filled and the lowest empty state are means over any states that are degenerate with them. Those within 0.3 eV can differ, since a flatter band nearby can outweigh that state.", "The rest of the states lies in shells that aren't named, such as most elements' outer s, or in no orbital, as between the atoms. Most metals' empty p shells aren't projected on, so their neighbours' counts and shares take in part of that weight.", "These states are calculated without spin–orbit coupling, which would split Rb 4p and Te 5p.", "The remaining notes are on the crystal's structure and ground state.", "Without spin–orbit coupling, a narrow gap in r²SCAN+rVV10 of a compound of Sb, Te, Hg or Tl can be too wide as well as too narrow."], "values": {"filled_shells": {"Rb 4p": {"electrons_per_atom": 6.0, "centre_eV": -11.26, "lower_mark_eV": -11.5, "upper_mark_eV": -11.0}, "Te 5s": {"electrons_per_atom": 1.9, "centre_eV": -10.55, "lower_mark_eV": -12.5, "upper_mark_eV": -7.9}, "Te 5p": {"electrons_per_atom": 4.5, "centre_eV": -2.01, "lower_mark_eV": -4.5, "upper_mark_eV": -0.6}}, "shares_within_0.3_eV_of_the_valence_band_top_percent": {"Te 5p": 96, "the rest": 4}, "shares_within_0.3_eV_of_the_conduction_band_bottom_percent": {"Te 5p": 86, "Te 5s": 6, "the rest": 8}, "shares_of_the_highest_filled_state_percent": {"Te 5p": 97, "the rest": 3}, "shares_of_the_lowest_empty_state_percent": {"Te 5p": 83, "Te 5s": 8, "the rest": 9}}, "structure": {"cell": {"a": 16.203, "b": 10.618, "c": 4.646}, "sites": [["Rb", "8d", 0.1234, 0.0314, 0.2188], ["Te", "4c", 0.0139, 0.25, 0.7024], ["Te", "4c", 0.2413, 0.25, 0.7822], ["Te", "4c", 0.376, 0.25, 0.1744]], "relaxed_in": "r²SCAN+rVV10", "starting_structure": "a measured one from the Crystallography Open Database"}, "ground_state": {"method": "r²SCAN+rVV10", "program": "our DFT code", "energy_above_hull_meV_per_atom": 0, "magnetic_order": "none"}, "notes_on_the_results": {"notes": ["The highest energy at which Rb 4p holds most of the states is −11.00 eV, and the next band begins 0.45 eV above that."]}, "run_times": {"this_property": ["Our DFT code, r²SCAN+rVV10 single point with density of states (20 atoms, 63 k-points, 288-point k-mesh for the density of states): 79 s on 16 vCPUs (AMD EPYC)."]}}